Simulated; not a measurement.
{"conductor": "Mo (bcc)", "boundary": "Σ13 (431)[-111] symmetric tilt boundary", "disorientation_deg": 27.8, "guest": "H", "series": ["The resistance that guests add to the Σ13 (431)[-111] symmetric tilt boundary of Mo (bcc)", "The resistance that H adds to conductors' grain boundaries"], "method": "Landauer transmission at zero bias between two semi-infinite perfect crystals, from plane-wave PAW DFT in our DFT code, in r²SCAN, PBEsol and LAK (the meta-GGA of Lebeda, Aschebrock and Kümmel), all on one structure. The junction's potential comes from a slab of 79 atoms, with about 15 Å or more of each crystal, k-points that span 38 Å or more, a Gaussian smearing of 0.1 eV and no search for lower electronic states. Each crystal's potential comes from a bulk run of its own. The plane waves fade out smoothly around 510 eV in r²SCAN, 480 eV in PBEsol and 570 eV in LAK. The conductance per area, G, is averaged over the electrons' energies at 300 K, with the atoms at rest, and is summed over 1,132 inequivalent k-points in r²SCAN, which the program refined. With G₁ and G₂ the perfect crystals' ballistic conductances, the specific resistance is 1/G − (1/G₁ + 1/G₂)/2, a formula that takes the arriving electrons' directions to be randomised. 1 fΩ m² is 10⁻¹⁵ Ω m². Those sizes and methods are of the cell with 3.95 guests per nm². The clean boundary has the same cutoffs, in its own repeat.", "structure_found_by": "The clean boundary is flat, ordered and at 0 K. 2,399 trials on interatomic potentials, ranked by the learned potential PET-MAD, proposed its forms. r²SCAN relaxed the best in a periodic bicrystal, whose boundaries are about 13 Å apart, and this is the lowest that ended soundly, or the simplest that ties with it. It was then set between two perfect crystals at r²SCAN's lattice, which were held at the offset of that bicrystal's grains, and r²SCAN relaxed the 19 Å between them again, in a slab with about 7 Å or more of each. At 0.99 guests per nm², a learned potential proposed the guest's sites, r²SCAN relaxed 7 of them, and the lowest sound one was taken. Each denser cell starts from that site in a smaller repeat, with no new search, so it needn't be the lowest form at its coverage, and whether it would form wasn't calculated. Every cell was relaxed as a bicrystal with guests at one of its two boundaries, whose grains could part and slide, and then between perfect crystals as the clean one was. The guests are an ordered array, and not a random one. The dilute guest had no moment over 0.1 μB, so no cell has spin.", "tests": "On 15 ordered grain boundaries in 11 conductors, 25 Å of each crystal in the slab changed the resistance by at most 0.5%. Relaxing a region about 10 Å thicker around each of those boundaries changed its resistance by at most 2%. As a second code, SIESTA with TBtrans repeated 200 of our smaller ordered boundaries in PBEsol, on the same structures and by the same formula. Of those, 95 had a guest, and 183 were drawn at random. It gave no result on 2 more. Our DFT code's whole resistance differed from SIESTA's by a median 1.3%, and by at most 20%. In seven null tests, in which the guest was the host's own atom in a shaken supercell, the resistance came within 1.5% of the clean boundary's, and our margin for a real change is twice that. Without the refined run, what the guests add in the main method moved by a median 0.2% of the clean boundary's resistance, and by at most 3%, in 51 cells of 19 cases. A null test at copper's coherent twin was then 3.6% off, so without that run the margin is 7% at a boundary that reflects under a tenth.", "lab_check": "We found no usable measurement of what a known amount of an impurity adds to a boundary's resistance. On elemental metals' clean boundaries this method missed its lab check, as in earlier studies, since real polycrystals resisted up to several times as much.", "the_dilute_site": {"about": "In r²SCAN, PBEsol and RPBE, on r²SCAN's structures, scaled to each method's lattice, at a fixed length and at 0 K. A negative energy favours the boundary over the guest's lowest site in the bulk. In 20 tests, twice the area moved such an energy by about 0.04 eV on average (3 to 6% of the mean size), and by 0.2 eV at most. The lab check above isn't of these energies.", "sort": "an added atom", "distance_from_the_boundary's_plane_A": 0.6, "segregation_energy_eV": {"r²SCAN": -0.78, "PBEsol": -0.82, "RPBE": -0.73}}, "by_coverage": [{"guests_per_nm2": 0.99, "guests'_spacing_along_their_rows_and_between_those_A": [10.3, 9.8], "doubts": ["Some of these results are doubtful; see the notes after them."], "results": {"r²SCAN": {"specific_resistance_fOhm_m2": 0.793, "conductance_per_fOhm_m2": 0.6109, "perfect_crystal's_ballistic_conductance_per_fOhm_m2": 1.19, "percent_of_channels_reflected": 48.5, "program's_estimate_of_the_k_sum's_error_in_the_conductance_percent": 0.9}, "PBEsol": {"specific_resistance_fOhm_m2": 0.758, "conductance_per_fOhm_m2": 0.6357, "perfect_crystal's_ballistic_conductance_per_fOhm_m2": 1.23, "percent_of_channels_reflected": 48.2, "program's_estimate_of_the_k_sum's_error_in_the_conductance_percent": 0.9}, "LAK": {"specific_resistance_fOhm_m2": 0.841, "conductance_per_fOhm_m2": 0.5818, "perfect_crystal's_ballistic_conductance_per_fOhm_m2": 1.14, "percent_of_channels_reflected": 49.0, "program's_estimate_of_the_k_sum's_error_in_the_conductance_percent": 0.8}}, "clean_boundary's_specific_resistance_fOhm_m2": {"r²SCAN": 0.811, "PBEsol": 0.771, "LAK": 0.863}, "added_resistance_fOhm_m2": {"r²SCAN": -0.017, "PBEsol": -0.012, "LAK": -0.021}, "added_as_percent_of_the_clean": {"r²SCAN": -2, "PBEsol": -2, "LAK": -2}, "agreement": "The change is within our margin of 3% in every method.", "in_r²SCAN": {"guest's_neighbours_within_1.25_times_its_shortest_bonds_A": {"Mo": [2.03, 2.04, 2.04, 2.12, 2.37]}, "widening_over_the_clean_boundary_A": 0.01, "grains'_slide_from_the_start_A": 0.01, "largest_change_in_a_distance_under_3.5_A_from_the_start_A": 0.01, "guest's_Bader_charge_e": -0.46}, "notes_on_the_results": {"doubts": ["In r²SCAN and PBEsol and LAK this cell or the clean one lacks the second, refined self-consistent run, so their difference is less sure.", "In the transmission's longer slab r²SCAN leaves a force of 0.11 eV/Å on a relaxed atom."]}}, {"guests_per_nm2": 3.95, "guests'_spacing_along_their_rows_and_between_those_A": [2.7, 9.3], "doubts": ["Some of these results are doubtful; see the notes after them."], "results": {"r²SCAN": {"specific_resistance_fOhm_m2": 0.782, "conductance_per_fOhm_m2": 0.6145, "perfect_crystal's_ballistic_conductance_per_fOhm_m2": 1.18, "percent_of_channels_reflected": 48.0, "program's_estimate_of_the_k_sum's_error_in_the_conductance_percent": 0.7}, "PBEsol": {"specific_resistance_fOhm_m2": 0.743, "conductance_per_fOhm_m2": 0.6411, "perfect_crystal's_ballistic_conductance_per_fOhm_m2": 1.22, "percent_of_channels_reflected": 47.6, "program's_estimate_of_the_k_sum's_error_in_the_conductance_percent": 0.7}, "LAK": {"specific_resistance_fOhm_m2": 0.833, "conductance_per_fOhm_m2": 0.5837, "perfect_crystal's_ballistic_conductance_per_fOhm_m2": 1.14, "percent_of_channels_reflected": 48.6, "program's_estimate_of_the_k_sum's_error_in_the_conductance_percent": 0.7}}, "clean_boundary's_specific_resistance_fOhm_m2": {"r²SCAN": 0.811, "PBEsol": 0.771, "LAK": 0.863}, "added_resistance_fOhm_m2": {"r²SCAN": -0.029, "PBEsol": -0.028, "LAK": -0.029}, "added_as_percent_of_the_clean": {"r²SCAN": -4, "PBEsol": -4, "LAK": -3}, "agreement": "All 3 methods with a value have it lower the resistance, by 3% to 4%.", "in_r²SCAN": {"guest's_neighbours_within_1.25_times_its_shortest_bonds_A": {"Mo": [2.02, 2.04, 2.04, 2.16, 2.42]}, "widening_over_the_clean_boundary_A": 0.04, "grains'_slide_from_the_start_A": 0.1, "largest_change_in_a_distance_under_3.5_A_from_the_start_A": 0.09, "guest's_Bader_charge_e": -0.45}, "notes_on_the_results": {"doubts": ["In r²SCAN and PBEsol and LAK this cell or the clean one lacks the second, refined self-consistent run, so their difference is less sure.", "In the transmission's longer slab r²SCAN leaves a force of 0.12 eV/Å on a relaxed atom."]}}], "the_boundary": {"about": "In r²SCAN, for the clean boundary in the periodic bicrystal. A bond joins atoms within 3.8 Å. An atom is disturbed if its neighbours lie, as a root mean square, over a tenth of the shortest bond from their places in either grain.", "lattice_constants_A": [3.151, 3.151, 3.151], "energy_J_m2": 1.931, "excess_volume_A3_per_A2": 0.25, "repeat's_area_A2": 25.3, "the_boundary's_plane_is": "a glide plane", "disturbed_atoms_per_nm2": 31.6, "net_bonds_missing_per_nm2": 7.9, "shortest_distances_A": {"bicrystal": {"Mo–Mo": 2.49}, "bulk": {"Mo–Mo": 2.73}}}, "structure_at_3.95_guests_per_nm2": {"guest's_place_among_the_atoms_between_counted_from_0": 15, "repeat_in_the_plane_A": [[2.7287, 0.0, 0.0], [0.9096, 9.2756, 0.0]], "lower_crystal": {"fills_the_heights_below_A": 3.214, "vectors_A": [[2.7287, 0.0, 0.0], [0.9096, 9.2756, 0.0], [-0.9096, 2.4973, 0.6179]], "atoms_A": [["Mo", 2.502, 5.714, 5.995]]}, "atoms_between_A": [["Mo", 1.599, 4.999, 3.522], ["Mo", 3.403, 7.495, 4.147], ["Mo", 1.589, 0.709, 4.754], ["Mo", 0.677, 3.207, 5.371], ["Mo", 2.497, 5.708, 5.986], ["Mo", 1.577, 8.211, 6.63], ["Mo", 2.514, 1.42, 7.223], ["Mo", 1.594, 3.93, 7.83], ["Mo", 0.679, 6.434, 8.456], ["Mo", 2.49, 8.934, 9.14], ["Mo", 0.715, 2.129, 9.654], ["Mo", 2.523, 4.663, 10.298], ["Mo", 1.494, 7.054, 10.913], ["Mo", 2.495, 0.4, 11.623], ["Mo", 1.753, 2.975, 12.0], ["H", 1.223, 0.405, 13.217], ["Mo", 2.219, 7.66, 13.25], ["Mo", 3.02, 5.127, 13.495], ["Mo", 1.123, 2.522, 14.381], ["Mo", 2.152, 0.092, 15.011], ["Mo", 1.241, 6.808, 15.576], ["Mo", 2.095, 4.366, 16.09], ["Mo", 0.309, 1.87, 16.822], ["Mo", 2.137, 8.631, 17.423], ["Mo", 3.049, 6.128, 18.022], ["Mo", 1.201, 3.647, 18.62], ["Mo", 2.127, 1.137, 19.272], ["Mo", 1.212, 7.909, 19.883], ["Mo", 2.126, 5.414, 20.497], ["Mo", 0.302, 2.926, 21.108], ["Mo", 1.227, 0.427, 21.735]], "upper_crystal": {"fills_the_heights_above_A": 22.039, "vectors_A": [[-2.7287, 0.0, 0.0], [-0.9096, -9.2756, 0.0], [0.9096, -2.4973, 0.6179]], "atoms_A": [["Mo", 1.222, 3.64, 18.641]]}}, "run_times": ["r²SCAN relaxation between two leads, in our DFT code (52 atoms): 11 s on one H200.", "r²SCAN relaxation of a bicrystal and its third vector, in our DFT code, 2 runs (160 to 161 atoms): 131 to 252 s each on 32 vCPUs (AMD EPYC, Intel Xeon).", "r²SCAN relaxation between two leads, in our DFT code, 2 runs (53 to 209 atoms): 215 to 1,913 s each on 32 vCPUs (Intel Xeon).", "r²SCAN transmission in our DFT code (313 atoms): 716 s on one H100.", "PBEsol transmission in our DFT code (313 atoms): 625 s on one H100.", "LAK transmission in our DFT code (313 atoms): 963 s on one H100.", "r²SCAN transmission in our DFT code, 2 runs (78 to 79 atoms): 1,705 to 2,228 s each on 32 vCPUs (AMD EPYC 9755).", "PBEsol transmission in our DFT code, 2 runs (78 to 79 atoms): 580 to 1,948 s each on 32 vCPUs (AMD EPYC, AMD EPYC 9755).", "LAK transmission in our DFT code, 2 runs (78 to 79 atoms): 1,971 to 2,398 s each on 32 vCPUs (AMD EPYC 9755).", "r²SCAN relaxation of a bicrystal and its third vector, in our DFT code, 2 runs (40 to 41 atoms): 88 to 139 s each on 16 vCPUs (Intel Xeon)."]}